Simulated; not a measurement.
{"fragment": "OSiO", "formula": "SiO2", "face": "NbSi₂(10-12)", "about": "Part of a survey of atoms and small clusters of C, B, Si and P, some with N or O, which a precursor or co-reactant might leave in the thermal atomic layer deposition of NbSi2 on itself. The slab was cut from the crystal at rev-vdW-DF2's lattice (a = 4.810, c = 6.607 Å), and is 7.6 Å thick, with its lowest 52% of atoms held and Si outermost. In rev-vdW-DF2 it had the lowest surface energy, by only 1 to 3%, of 24 endings of 6 low-index faces that aren't polar, each in its smallest cell, at chemical potentials midway between those of the film's equilibria with its two neighbouring solids. In rev-vdW-DF2's tests of this slab with Cl, CO and an adatom, a finer k-mesh than the energies' moved an energy of adsorption by up to 0.006 eV (0.5%), a wider cell (where the site was the same) by 0.01 eV (1.0%), and more held layers by 0.03 eV (2.5%), where the percentages are of those energies' mean size.", "method": "Plane-wave PAW DFT. rev-vdW-DF2 made the structures and vibrations, from starts that learned potentials proposed, and r²SCAN+rVV10, optB88-vdW and RPBE are single points on those structures. optB88-vdW is close kin to rev-vdW-DF2, so their agreement shows little, and RPBE has no dispersion, so it binds large fragments too weakly. A star marks what is adsorbed. Each fragment is alone in its cell on a clean face, where a film that grows is crowded and rough. Energies are electronic, with no zero-point energy unless they say so. The slab is Nb27Si60, with its lowest 45 atoms held, in a cell of 1.53 nm² by 22.5 Å, with a dipole correction. Its k-mesh is 2×2 shifted for structures and 3×3 shifted for energies, which are extrapolated from a Gaussian smearing of 0.2 eV. Each energy had a search for lower electronic states. rev-vdW-DF2's also tested for a magnet, and the other methods have spin only where it found one. Free molecules and solids were relaxed in rev-vdW-DF2 too, in cells and meshes of their own, and each method has one cutoff for them and the slab. Atoms count as bonded within 1.22 times the sum of their covalent radii plus 0.1 Å, and hollows of different stacking aren't told apart. Wavenumbers are with the slab held still, so by the reduced mass the stretch of a bond to one of its atoms is too low, by up to about half where that atom is much the lighter.", "search": "The learned potential PET-MAD relaxed 112 starts, which were made by docking it at random sites. It then tried 64 changes to the lowest. Another learned potential relaxed 144 more starts. DFT relaxed 5 of the proposed structures.", "known_errors": ["Against 9 binding energies of H, O and small molecules on Ru, Rh and Ir, derived from measurements, the mean absolute error was 0.33 eV (29% of the mean size) in rev-vdW-DF2, 0.49 (43%) in r²SCAN+rVV10, 0.33 (29%) in optB88-vdW and 0.29 (25%) in RPBE. In rev-vdW-DF2, all of them were too strong. RPBE's error is mostly that of NH₃ and two alkanes, which it binds too weakly or not at all. In rev-vdW-DF2, 7 differences between them of over 0.2 eV (0.61 on average) were 25% off, and 100% had the right sign. So rev-vdW-DF2 missed our pass mark (0.2 eV and 25%, with differences under 50% off and 85% right in sign). Trends between faces are barely tested. No measured case had a halogen, a precursor or a large ligand, or was on Mo or a compound.", "No measured case had B, Si, P, a bare cluster or a C–C scission, and the error in an energy of formation grows with each atom.", "A random 75 early fragments were searched again, about three times as hard and from another seed. In rev-vdW-DF2 that found a state over 0.1 eV lower (3% of a mean formation energy) in 6 of them, by at most 0.8 eV. The larger ones among them had had about 50 to 65 starts on PET-MAD, where later ones have 112."], "formation_energy_eV": {"reaction": "2 H2O(g) + SiH4(g) → OSiO* + 4 H2(g)", "rev-vdW-DF2": -2.77, "r²SCAN+rVV10": -2.75, "optB88-vdW": -2.93, "RPBE": -1.53, "range": "1.40 eV, 56% of their mean size (0.18 eV without RPBE)", "signs": "agree"}, "in_rev-vdW-DF2": {"bonded": "O to 1 Nb and 1 Si (×2); Si to 2 Nb and 1 Si", "bonds_to_the_slab_Å": {"O1–Si(s)": [1.75], "O1–Nb(s)": [2.33], "Si2–Si(s)": [2.92], "Si2–Nb(s)": [3.08, 3.08], "O3–Si(s)": [1.73], "O3–Nb(s)": [2.33]}, "own_bonds_Å": {"O1–Si2": 1.73, "Si2–O3": 1.76}, "bader_charge_e": -1.81, "bader_charges_e": {"O1": -1.6, "Si2": 1.42, "O3": -1.62}, "work_function_eV": {"clean": 4.98, "with_it": 4.84}, "d_band_centre_of_the_bonded_atoms_when_clean_eV": 0.6, "largest_move_of_a_slab_atom_Å": 0.49, "wavenumbers_cm-1": "152 178 269 283 325 382 424 626 653", "poses_and_their_eV_above_it_on_the_structures_mesh": [["O to 1 Nb and 1 Si (×2); Si to 2 Nb and 1 Si", 0.0], ["O to 2 Nb and 1 Si; Si to 2 Nb and 1 Si; O to 1 Nb and 1 Si", 0.05], ["O to 1 Nb and 1 Si; Si to 2 Nb and 1 Si; O to 2 Nb and 1 Si", 0.05], ["O to 1 Nb and 1 Si; Si to 2 Nb and 2 Si; O to 1 Si", 0.18], ["O to 1 Si (×2); Si to 1 Nb and 3 Si", 0.41]], "structure_Å": "O1 0.00 0.00 0.64; Si2 -1.65 -0.21 1.13; O3 -2.46 1.05 0.22; Nb(s) -0.04 -1.47 -1.17; Si(s) 0.81 1.09 -0.45; Nb(s) -3.10 -0.27 -1.59; Si(s) -2.48 -2.57 -0.37; Si(s) -2.11 2.47 -0.69"}, "run_times": ["a search for a fragment's poses with the learned potential PET-MAD (90 atoms): 454 s on 16 vCPUs (AMD EPYC).", "relaxations with a learned potential, and not DFT (90 atoms): 13 s on one shared H100.", "rev-vdW-DF2 relaxation of a slab, 6 runs (87 to 90 atoms): 33 to 151 s each on 16 vCPUs (AMD EPYC, Intel Xeon).", "rev-vdW-DF2 single point on a slab, with a search for lower electronic states, 4 runs (87 to 90 atoms): 16 to 525 s each on 16 vCPUs (AMD EPYC, Intel Xeon).", "r²SCAN+rVV10 single point on a slab, with a search for lower electronic states, 2 runs (87 to 90 atoms): 105 to 126 s each on 16 vCPUs (AMD EPYC).", "optB88-vdW single point on a slab, with a search for lower electronic states, 2 runs (87 to 90 atoms): 36 to 42 s each on 16 vCPUs (AMD EPYC).", "RPBE single point on a slab, with a search for lower electronic states, 2 runs (87 to 90 atoms): 31 to 52 s each on 16 vCPUs (AMD EPYC, Intel Xeon).", "rev-vdW-DF2 force constants of an adsorbate by finite differences in the DFT code (90 atoms): 353 s on 16 vCPUs (Intel Xeon)."]}